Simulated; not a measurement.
{"about": "The threshold displacement energy is the least kinetic energy that one atom of a crystal has to be given for a defect to be left behind. It decides which ions and electrons damage the crystal in plasma etching, ion implantation and electron microscopy, and it depends strongly on the direction of the kick.", "case": "N, bonded to 4 Al, in AlN (wurtzite structure), kicked in one direction (random direction 2, along [−0.37 1 −0.63 0.32], 20° from pointing at a bonded neighbour)", "series": ["Displacing N, bonded to 4 Al, in AlN (wurtzite structure), as the kick's direction (indexed in hexagonal axes) changes", "Displacing an atom X, bonded to 4 A, in crystals AX of the wurtzite structure, with the kick's direction fixed (random direction 2, along [−0.37 1 −0.63 0.32], 20° from pointing at a bonded neighbour), as the crystal changes"], "method": "Born–Oppenheimer molecular dynamics in r²SCAN, in VASP (plane waves to 400 eV, the PAW files Al_GW, N_GW_new, the Γ point alone, no spin, and Gaussian smearing of 0.1 eV), in a cell of 192 atoms at the lattice constants of r²SCAN. One atom of the relaxed crystal is given the kick, and our own velocity Verlet integrator moves the atoms on VASP's forces. Friction on the half of the atoms that lie farthest from the kick stands in for the rest of the crystal. A trajectory ends once every atom is back on a site of its own element, though not necessarily its first one, or once the damage has stopped changing. What is left is then relaxed, and counts as damage if an atom is still out of place and the cell lies over 0.5 eV above the perfect one. The kick is raised in strides of 20%, or more while no atom gets far, and the first stride that leaves damage is halved. Where an atom first went over 1.8 bonds and came back, at under two thirds of the threshold, the kicks 9.5% on either side are tried too.", "limits": "The nuclei are classical and start at rest, with no thermal or zero-point motion, which would blur the threshold. The electrons stay in their lowest state without spin, so excited states and doping play no part. The cell as a whole is neutral, though a vacancy and an interstitial in it can take opposite charges. Damage counts as lasting if it's still there at the end, however small the barrier to its healing, so much of it may not survive at room temperature. A stronger kick doesn't always leave more damage, and a narrow window of damage can be missed between the kicks that were tried, or below them.", "tests_of_the_method": "The cell's size, the friction and the rules for ending a trajectory were tested without DFT, on 180 thresholds in eight classical models of Si, diamond, SiC, GaN, CdTe, quartz and MgO, against longer runs in cells of about 4,000 atoms with no friction, and with the damage relaxed in both. Of the thresholds for any damage, 60% were the same and 86% within 20%, but 8% differed by over a factor of 1.5, and those for a vacancy and an interstitial did about as well. In the same models a search in steps of 9.5% found a lower window of damage in a tenth of the cases, a median 30% lower. The PAW files' errors at short range are from two free atoms' energy in r²SCAN, in VASP at 400 eV, less that with all electrons, in PySCF. Of 24 relaxed vacancy–interstitial pairs that were drawn at random (in Al2O3, AlN, GaAs, Ge, MgO, Si3N4, SiC, SiGe, SiO2), and run for 0.5 ps at about 250 K, 24 lasted. ", "lab_check": "In tetrahedral semiconductors this method passed its check against measurements. It sets r²SCAN's least threshold for a vacancy and an interstitial, over 10 to 16 directions, against one study's least threshold for each atom, as measured by irradiation with electrons: Si in Si, 10.4 against 12.9 eV (−19%, Loferski and Rappaport, Phys. Rev. 111, 432 (1958)); Ge in Ge, 9.52 against 14.5 eV (−34%, Loferski and Rappaport, Phys. Rev. 111, 432 (1958)); C in diamond, 31.1 against 35 eV (−11%, Phys. Rev. B 14, 3690 (1976)); C in SiC (3C), 18 against 21 eV (−14%, Limoge, C. R. Physique 9, 370 (2008)); As in GaAs, 10.4 against 10 eV (+4%, Barry et al., IEEE Trans. Nucl. Sci. 37, 1726 (1990)); P in InP, 10.4 against 8 eV (+30%, Massarani and Bourgoin, Phys. Rev. B 34, 2470 (1986)); Ga in GaN, 23.7 against 19 eV (+25%, IEEE Trans. Nucl. Sci. (2002)). The median error is 19%, against a pass mark of 25%. Of the 13 pairs whose measured values differ by a factor of 1.5 or more, 11 are in the right order, against a mark of 80%, and the error in their log ratios is 32% of those ratios' size, against a mark of 50%. Our rule for an empty site was changed after InP's first results had been seen. That is 7 of the 14 atoms that were planned, and the rest were left out for their cost and their little use in chips. Indium in InP wasn't among them, as its two measurements disagree (3 to 4 eV, and 6.7), but our 10.4 eV is at least 55% over both, and with 6.7 the pairs' order would just miss its mark. Our damage may be among any element and has to last only a picosecond or less, whereas a measurement is put down to one element, and sees only defects that last far longer.", "crystal_in_r²SCAN": {"name": "AlN (wurtzite structure)", "axes_in_which_directions_are_indexed_Å": {"a": [3.103, 0.0, 0.0], "b": [-1.552, 2.687, 0.0], "c": [0.0, 0.0, 4.976]}, "volume_per_atom_Å³": 10.37, "masses_Da": {"Al": 26.98, "N": 14.01}, "shortest_distance_between_the_supercell's_images_Å": 13.6, "the_struck_atom's_bonds_Å": {"Al": [1.89, 1.89, 1.89, 1.9]}, "the_struck_atom's_Bader_charge": -2.4, "mean_Bader_charges": {"Al": 2.4, "N": -2.4}}, "direction": {"name": "random direction 2, along [−0.37 1 −0.63 0.32], 20° from pointing at a bonded neighbour", "unit_vector": [-0.343, 0.884, 0.316], "atoms_near_its_line": [{"element": "Al", "ahead_Å": 1.77, "aside_Å": 0.65}, {"element": "N", "ahead_Å": 2.91, "aside_Å": 1.08}, {"element": "Al", "ahead_Å": 4.68, "aside_Å": 0.95}]}, "threshold_displacement_energy_in_r²SCAN": {"for_any_lasting_damage": {"eV": 37.4, "between_eV": [35.7, 39.1]}, "for_a_vacancy_and_an_interstitial": {"eV": 37.4, "between_eV": [35.7, 39.1]}, "about": "Each is the middle of the two kicks that it lies between. The second needs an empty site: one that is left over when as many sites as possible are each given an atom of their own, within 0.8 of their shortest bond, or 0.65 for an atom of another element that has a nearer site. The second is usually sought up to three times the first, or 153 eV. The first also counts switched bonds and swapped atoms, if they cost over 0.5 eV. Either counts damage among any of the crystal's elements, and not only the struck one."}, "kicks_tried_in_r²SCAN": [{"kick_eV": 11.9, "outcome": "no damage: the crystal healed", "farthest_move_of_the_struck_atom_Å": 0.81, "most_kinetic_energy_of_another_atom_eV": 4.6, "fs": 128, "steps": 59, "drift_in_energy_as_percent_of_the_kick": 3.8}, {"kick_eV": 17.2, "outcome": "no damage: the crystal healed", "farthest_move_of_the_struck_atom_Å": 1.07, "most_kinetic_energy_of_another_atom_eV": 6.9, "fs": 124, "steps": 62, "drift_in_energy_as_percent_of_the_kick": 1.6}, {"kick_eV": 20.6, "outcome": "no damage: the crystal healed", "farthest_move_of_the_struck_atom_Å": 1.3, "most_kinetic_energy_of_another_atom_eV": 8.4, "fs": 132, "steps": 67, "drift_in_energy_as_percent_of_the_kick": 1.5}, {"kick_eV": 24.8, "outcome": "no damage: the crystal healed", "farthest_move_of_the_struck_atom_Å": 2.12, "most_kinetic_energy_of_another_atom_eV": 10.1, "fs": 135, "steps": 69, "drift_in_energy_as_percent_of_the_kick": 0.3}, {"kick_eV": 29.7, "outcome": "no damage: the crystal healed", "farthest_move_of_the_struck_atom_Å": 2.65, "most_kinetic_energy_of_another_atom_eV": 12.1, "fs": 152, "steps": 84, "drift_in_energy_as_percent_of_the_kick": 0.6}, {"kick_eV": 35.7, "outcome": "no damage: the crystal healed", "farthest_move_of_the_struck_atom_Å": 2.64, "most_kinetic_energy_of_another_atom_eV": 14.3, "fs": 206, "steps": 111, "drift_in_energy_as_percent_of_the_kick": 0.8}, {"kick_eV": 39.1, "outcome": "damage (empty sites: 1 N; atoms between sites or sharing one: 2 N)", "farthest_move_of_the_struck_atom_Å": 3.14, "most_kinetic_energy_of_another_atom_eV": 15.6, "stored_energy_eV": 9.42, "fs": 310, "steps": 136, "drift_in_energy_as_percent_of_the_kick": 0.6}, {"kick_eV": 42.8, "outcome": "damage (empty sites: 1 N; atoms between sites or sharing one: 2 N)", "farthest_move_of_the_struck_atom_Å": 3.21, "most_kinetic_energy_of_another_atom_eV": 16.9, "stored_energy_eV": 9.49, "fs": 314, "steps": 144, "drift_in_energy_as_percent_of_the_kick": 0.3}], "course_of_the_weakest_damaging_kick_in_r²SCAN": {"kick_eV": 39.1, "columns": ["fs", "the struck atom's distance from its site, Å", "its kinetic energy, eV", "the cell's potential energy, eV"], "rows": [[2.42, 0.55, 33.27, 5.7], [3.41, 0.75, 25.68, 12.83], [5.59, 1.06, 11.43, 19.78], [7.84, 1.24, 13.98, 9.42], [11.87, 1.57, 11.3, 13.39], [17.14, 2.05, 10.52, 16.16], [26.28, 2.64, 0.9, 20.33], [38.49, 2.65, 0.17, 26.14], [58.23, 2.44, 0.28, 29.71], [88.74, 2.11, 0.5, 24.72], [129.55, 2.1, 0.2, 22.81], [196.36, 3.02, 0.51, 18.74], [292.74, 3.08, 0.03, 18.0]], "highest_potential_energy": {"eV": 30.49, "as_percent_of_the_kick": 78, "fs": 51.6, "the_struck_atom's_distance_from_its_site_Å": 2.5}, "most_kinetic_energy_of_another_atom": {"element": "Al", "eV": 15.61, "fs": 8.7}, "closest_approaches_Å": {"Al–Al": 1.96, "Al–N": 1.14, "N–N": 1.15}, "error_of_the_PAW_files_for_two_free_atoms_that_close_as_percent_of_the_kick": {"Al–N": 0.4, "N–N": 0.3}}, "what_it_leaves_in_r²SCAN": {"kick_eV": 39.1, "the_struck_atom_ends": "on another site of its own element, 3.0 Å from its start", "empty_sites": [{"element": "N", "from_the_struck_atom's_site_Å": 0.0}], "atoms_out_of_place": 2, "those_atoms": [{"atom": "another N (number 182)", "moved_Å": 2.55, "nearest_site": "N", "from_that_site_Å": 0.91, "from_the_nearest_empty_site_or_its_periodic_image_Å": 5.24, "shares_that_site_with_number": 47, "neighbours_Å": [["N", 1.51], ["Al", 1.75], ["Al", 1.97], ["Al", 2.02], ["Al", 2.04]]}, {"atom": "another N (number 47)", "moved_Å": 0.68, "nearest_site": "N", "from_that_site_Å": 0.68, "from_the_nearest_empty_site_or_its_periodic_image_Å": 5.17, "shares_that_site_with_number": 182, "neighbours_Å": [["N", 1.51], ["Al", 1.81], ["Al", 1.85], ["Al", 1.86]]}], "atoms_that_took_a_like_atom's_site": 1, "stored_energy_eV": 9.42, "stored_as_percent_of_the_kick": 24}, "energies_by_method": {"about": "Single points in VASP, without spin, on the r²SCAN structures from the kick of 39.1 eV, each less the perfect cell's energy in the same method. They show how far the methods agree on the energies behind the threshold, and aren't thresholds themselves.", "potential_energy_of_its_highest_frame": {"r²SCAN": {"eV": 30.49}, "PBEsol": {"eV": 28.28, "percent_over_r²SCAN": -7.2}, "RPBE": {"eV": 28.87, "percent_over_r²SCAN": -5.3}, "HSE06": {"eV": 30.42, "percent_over_r²SCAN": -0.2}, "with_other_settings": {"r²SCAN on four k-points": {"eV": 30.5, "percent_over_r²SCAN": 0.0}}, "the_methods_agree_on_its_sign": true}, "energy_stored_in_the_relaxed_damage": {"r²SCAN": {"eV": 9.42}, "PBEsol": {"eV": 8.65, "percent_over_r²SCAN": -8.1}, "RPBE": {"eV": 8.99, "percent_over_r²SCAN": -4.6}, "HSE06": {"eV": 9.16, "percent_over_r²SCAN": -2.7}, "with_other_settings": {"r²SCAN on four k-points": {"eV": 9.43, "percent_over_r²SCAN": 0.2}}, "the_methods_agree_on_its_sign": true}, "spin": "In r²SCAN, a start from parallel moments on the atoms around the damage finds no lower state with spin."}, "projectiles_from_r²SCAN's_threshold_for_any_damage": {"about": "The least energy with which each could hand a free atom of this element 37.4 eV, in one head-on collision. These aren't a real ion's thresholds: it loses energy on its way in and pushes on several atoms at once, but in a compound can hand on more by way of another element's atom.", "ions_eV": {"H": 149.0, "He": 54.1, "B": 38.0, "F": 38.3, "Ar": 48.6, "As": 70.5, "Xe": 107.0}, "electron_keV": 200.0}, "structures": {"about": "Lengths are in Å, positions are Cartesian, and atoms are counted from 0.", "primitive_cell": {"symbols": ["Al", "Al", "N", "N"], "cell": [[3.1032, 0.0, 0.0], [-1.5516, 2.6875, 0.0], [0.0, 0.0, 4.9755]], "positions": [[0.0, 1.7916, 4.9638], [1.5516, 0.8958, 2.4761], [0.0, 1.7916, 1.8864], [1.5516, 0.8958, 4.3742]]}, "struck_atom_of_the_primitive_cell": 2, "supercell_in_primitive_vectors": [[3, 3, -2], [-3, -3, -2], [1, 5, 0]], "struck_atom_of_the_supercell": {"number": 2, "starts_at": [-3.103, -3.583, -8.065]}, "supercell_after_the_kick_of_39.1_eV": {"symbols": ["Al", "Al", "N", "N", "Al", "Al", "N", "N", "Al", "Al", "N", "N", "Al", "Al", "N", "N", "Al", "Al", "N", "N", "Al", "Al", "N", "N", "Al", "Al", "N", "N", "Al", "Al", "N", "N", "Al", "Al", "N", "N", "Al", "Al", "N", "N", "Al", "Al", "N", "N", "Al", "Al", "N", "N", "Al", "Al", "N", "N", "Al", "Al", "N", "N", "Al", "Al", "N", "N", "Al", "Al", "N", "N", "Al", "Al", "N", "N", "Al", "Al", "N", "N", "Al", "Al", "N", "N", "Al", "Al", "N", "N", "Al", "Al", "N", "N", "Al", "Al", "N", "N", "Al", "Al", "N", "N", "Al", "Al", "N", "N", "Al", "Al", "N", "N", "Al", "Al", "N", "N", "Al", "Al", "N", "N", "Al", "Al", "N", "N", "Al", "Al", "N", "N", "Al", "Al", "N", "N", "Al", "Al", "N", "N", "Al", "Al", "N", "N", "Al", "Al", "N", "N", "Al", "Al", "N", "N", "Al", "Al", "N", "N", "Al", "Al", "N", "N", "Al", "Al", "N", "N", "Al", "Al", "N", "N", "Al", "Al", "N", "N", "Al", "Al", "N", "N", "Al", "Al", "N", "N", "Al", "Al", "N", "N", "Al", "Al", "N", "N", "Al", "Al", "N", "N", "Al", "Al", "N", "N", "Al", "Al", "N", "N", "Al", "Al", "N", "N", "Al", "Al", "N", "N"], "cell": [[4.6548, 8.0624, -9.9511], [-4.6548, -8.0624, -9.9511], [-4.6548, 13.4373, 0.0]], "positions": [[-3.1, -3.58, -4.97], [-1.52, -4.5, -7.47], [-6.09, -3.56, -8.02], [-1.56, -4.48, -5.59], [-4.66, -0.9, -4.98], [-3.11, -1.75, -7.47], [-4.65, -0.9, -8.08], [-3.11, -1.8, -5.59], [-6.2, 1.79, -4.99], [-4.66, 0.9, -7.49], [-6.21, 1.79, -8.08], [-4.66, 0.88, -5.6], [-7.75, 4.47, -4.99], [-6.2, 3.58, -7.48], [-7.75, 4.47, -8.07], [-6.2, 3.58, -5.58], [-1.56, -0.89, -9.97], [0.0, -1.79, -12.46], [-1.55, -0.9, -13.04], [-0.02, -1.79, -10.56], [-1.55, -0.9, -4.98], [-0.02, -1.79, -7.46], [-1.57, -0.91, -8.08], [-0.01, -1.8, -5.57], [-1.53, -0.94, 0.01], [0.0, -1.8, -2.49], [-1.55, -0.91, -3.09], [0.02, -1.82, -0.6], [-3.11, 1.79, -9.97], [-1.56, 0.9, -12.46], [-3.11, 1.8, -13.06], [-1.56, 0.9, -10.56], [-3.1, 1.76, -5.04], [-1.55, 0.9, -7.49], [-3.11, 1.79, -8.07], [-1.54, 0.88, -5.61], [-3.06, 1.78, 0.02], [-1.56, 0.89, -2.48], [-3.09, 1.74, -3.18], [-1.51, 0.81, -0.58], [-4.65, 4.48, -5.0], [-3.1, 3.59, -7.49], [-4.66, 4.48, -8.07], [-3.1, 3.58, -5.59], [-4.91, 4.63, 0.15], [-3.05, 3.55, -2.68], [-4.64, 4.47, -3.09], [-2.61, 3.29, -0.95], [-6.21, 7.16, -4.99], [-4.65, 6.27, -7.48], [-6.21, 7.17, -8.07], [-4.66, 6.27, -5.59], [-0.02, 1.8, -9.97], [1.55, 0.9, -12.45], [0.0, 1.79, -13.03], [1.53, 0.91, -10.55], [-0.01, 1.79, -4.98], [1.54, 0.9, -7.46], [-0.01, 1.79, -8.08], [1.55, 0.9, -5.56], [0.01, 1.77, -0.02], [1.54, 0.9, -2.49], [-0.01, 1.79, -3.08], [1.57, 0.88, -0.59], [0.01, 1.78, 4.98], [1.56, 0.88, 2.48], [0.02, 1.78, 1.89], [1.56, 0.89, 4.37], [-1.56, 4.49, -9.97], [-0.01, 3.59, -12.46], [-1.55, 4.48, -13.06], [-0.01, 3.59, -10.56], [-1.53, 4.49, -5.04], [0.0, 3.58, -7.49], [-1.55, 4.48, -8.07], [0.02, 3.57, -5.6], [-1.53, 4.46, 0.02], [-0.01, 3.59, -2.48], [-1.5, 4.5, -3.18], [0.09, 3.58, -0.56], [-3.09, 7.17, -9.97], [-1.55, 6.27, -12.46], [-3.1, 7.17, -13.02], [-1.54, 6.28, -10.56], [-3.1, 7.16, -4.99], [-1.55, 6.28, -7.49], [-3.11, 7.17, -8.08], [-1.55, 6.28, -5.6], [-3.12, 7.13, 0.0], [-1.55, 6.25, -2.51], [-3.11, 7.15, -3.09], [-1.56, 6.25, -0.61], [-4.62, 9.86, -9.96], [-3.08, 8.97, -12.44], [-4.64, 9.85, -13.03], [-3.08, 8.97, -10.54], [-4.65, 9.85, -4.98], [-3.09, 8.96, -7.47], [-4.66, 9.86, -8.06], [-3.11, 8.95, -5.58], [-4.65, 9.83, 0.0], [-3.1, 8.94, -2.49], [-4.65, 9.84, -3.09], [-3.1, 8.93, -0.59], [1.54, 4.49, -9.96], [3.1, 3.58, -12.45], [1.55, 4.48, -13.04], [3.09, 3.61, -10.55], [1.55, 4.48, -4.98], [3.09, 3.6, -7.46], [1.54, 4.49, -8.07], [3.1, 3.59, -5.56], [1.6, 4.48, -0.09], [3.12, 3.58, -2.5], [1.56, 4.48, -3.07], [3.14, 3.58, -0.59], [0.01, 7.19, -9.97], [1.55, 6.27, -12.44], [0.01, 7.17, -13.04], [1.55, 6.27, -10.55], [0.0, 7.17, -4.99], [1.55, 6.28, -7.47], [0.0, 7.17, -8.07], [1.55, 6.27, -5.57], [-0.02, 7.16, -0.03], [1.55, 6.27, -2.51], [0.0, 7.17, -3.09], [1.55, 6.27, -0.59], [-1.52, 9.89, -9.95], [0.02, 8.97, -12.46], [-1.54, 9.86, -13.04], [0.02, 8.98, -10.56], [-1.56, 9.84, -4.97], [0.01, 8.96, -7.46], [-1.55, 9.87, -8.05], [-0.01, 8.96, -5.57], [-1.56, 9.84, -0.02], [0.0, 8.96, -2.51], [-1.56, 9.84, -3.08], [0.0, 8.95, -0.61], [-3.16, 12.55, -9.95], [-1.54, 11.65, -12.44], [-3.1, 12.55, -13.04], [-1.62, 11.67, -10.55], [-3.12, 12.55, -4.96], [-1.61, 11.65, -7.41], [-3.15, 12.55, -8.06], [-1.59, 11.63, -5.53], [-3.1, 12.53, -0.02], [-1.55, 11.64, -2.51], [-3.11, 12.54, -3.07], [-1.54, 11.64, -0.61], [3.11, 7.16, -4.98], [4.67, 6.25, -7.47], [3.12, 7.13, -8.05], [4.66, 6.27, -5.57], [1.55, 9.88, -5.03], [3.12, 8.93, -7.45], [1.58, 9.77, -8.02], [3.12, 8.95, -5.56], [0.01, 12.54, -5.03], [1.52, 11.66, -7.71], [-0.16, 12.63, -7.9], [1.55, 11.65, -5.66], [0.0, 12.54, -0.02], [1.55, 11.65, -2.52], [0.0, 12.54, -3.11], [1.55, 11.65, -0.61], [-1.59, 15.28, -9.95], [0.0, 14.33, -12.44], [-1.55, 15.23, -13.05], [-0.06, 14.39, -10.55], [-1.56, 15.24, -4.96], [-0.03, 14.39, -7.4], [-1.58, 15.26, -8.05], [-0.01, 14.37, -5.52], [-1.54, 15.22, -0.02], [0.0, 14.33, -2.51], [-1.56, 15.23, -3.07], [0.01, 14.33, -0.61], [3.08, 12.53, -5.03], [4.64, 11.6, -7.43], [1.28, 11.84, -9.71], [4.68, 11.64, -5.56], [1.56, 15.24, -4.97], [3.11, 14.33, -7.46], [1.55, 15.21, -8.05], [3.1, 14.34, -5.57], [0.01, 17.91, -4.98], [1.56, 17.01, -7.47], [0.0, 17.9, -8.06], [1.56, 17.02, -5.57]]}}, "run_times": ["r²SCAN relaxation of the crystal's own cell in VASP (4 atoms): 152 s on 16 vCPUs (AMD EPYC).", "r²SCAN relaxation in VASP (192 atoms): 299 s on 32 vCPUs (Intel Xeon).", "a leg of a r²SCAN trajectory in VASP, 16 runs (192 atoms): 519 to 3,739 s each on 32 vCPUs (AMD EPYC, Intel Xeon).", "r²SCAN relaxation after a trajectory, in VASP, 2 runs (192 atoms): 1,157 to 1,187 s each on 32 vCPUs (AMD EPYC, Intel Xeon).", "single points in VASP (r²SCAN, PBEsol, RPBE), 3 runs (192 atoms): 164 to 198 s each on 32 vCPUs (AMD EPYC, Intel Xeon).", "single point in VASP (r²SCAN), 4 runs (192 atoms): 216 to 415 s each on 32 vCPUs (AMD EPYC).", "single points in VASP (r²SCAN, HSE06), 3 runs (192 atoms): 705 to 817 s each on 32 vCPUs (AMD EPYC, Intel Xeon).", "r²SCAN single point in VASP, with Bader's charges by critic2 (192 atoms): 220 s on 32 vCPUs (AMD EPYC)."]}